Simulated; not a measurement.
{"formula": "LuNi2B2C", "space_group": "I4/mmm", "property": "the elastic constants, and the bulk, shear and Young's moduli, in a hybrid", "method": {"name": "small strains in a hybrid, starting from the crystal as relaxed in r²SCANh", "program": "dft", "run_in": "r²SCANh", "in_general": "The crystal is strained slightly along each independent direction, in the hybrid that relaxed it and its own magnetic order. Each cell's atoms are relaxed on a coarse k-mesh, and r²SCAN's change of stress on a fine one corrects for that, except in a magnetic or correlated insulator, or where a strain nearly closes r²SCAN's gap. The moduli are Hill's means at 0 K. The DFT code relaxes the crystal and each strained cell's atoms, and gives the stresses. Our own scripts combine them and fit the constants."}, "caution": "Some of these results are doubtful; see the notes after them.", "values": {"bulk_modulus_in_GPa": 205, "shear_modulus_in_GPa": 81, "Young's_modulus_in_GPa": 215}, "structure": {"cell": {"a": 3.446, "c": 10.452}, "sites": [["Lu", "2a", 0, 0, 0], ["Ni", "4d", 0, 0.5, 0.25], ["B", "4e", 0, 0, 0.358], ["C", "2b", 0, 0, 0.5]], "relaxed_in": "r²SCANh", "starting_structure": "a calculated one from the Materials Project"}, "notes_on_the_results": {"notes": ["The DFT code strained the relaxed crystal in r²SCANh. Its largest moment is 0.17 μB. Its stresses are corrected for a coarse k-mesh by runs of r²SCAN. r²SCAN has next to no gap there, so that correction is rough. With unscreened exchange a metal's shear constants may be further off.", "Elastic constants in GPa (atoms relaxed under strains of about 2%, x along a and y in the plane of a and b): C₁₁ = 302, C₁₂ = 169, C₁₃ = 147, C₃₃ = 318, C₄₄ = 64.3, C₆₆ = 144.", "A polycrystal, by Hill's mean: bulk modulus 205 GPa, shear modulus 81.2 GPa, Young's modulus 215 GPa, Poisson's ratio 0.33.", "With 486 k-points on the coarse mesh in place of 243, the bulk and shear moduli are 206 and 79.9 GPa, and single strains' stiffnesses move by up to 8%.", "Held at the hybrid's lattice and not its own, and with its atoms relaxed, r²SCAN gives a bulk modulus of 208 GPa and a shear modulus of 81.9 GPa."], "on_the_method": {"caveats": ["The DFT code strained the relaxed crystal in r²SCANh. Its largest moment is 0.17 μB. Its stresses are corrected for a coarse k-mesh by runs of r²SCAN.", "r²SCAN has next to no gap there, so that correction is rough. With unscreened exchange a metal's shear constants may be further off.", "With 486 k-points on the coarse mesh in place of 243, the bulk and shear moduli are 206 and 79.9 GPa, and single strains' stiffnesses move by up to 8%."]}}, "run_times": {"this_calculation": ["r²SCAN relaxation in a fixed cell for the elastic constants, 10 runs (6 atoms, 20×20×20 k-mesh, spin-polarised): from 85 s (3 steps) to 12 min (4 steps) on 16 vCPUs, summing to 56 min.", "r²SCANh relaxation in a fixed cell for the elastic constants, 9 runs (6 atoms, 243 k-points, spin-polarised): from 1.9 min (3 steps) to 8.6 min (4 steps) on 16 vCPUs, summing to 38 min.", "r²SCAN single point for the elastic constants, 12 runs (6 atoms): from 4 s (243 k-points) to 44 s (486 k-points, spin-polarised) on 4 vCPUs, summing to 4.1 min.", "r²SCAN single point for the elastic constants, 7 runs (6 atoms, 20×20×20 k-mesh): from 14 s to 7.2 min (spin-polarised) on 16 vCPUs (AMD EPYC), summing to 21 min.", "r²SCANh single point for the elastic constants, 4 runs (6 atoms, 486 k-points): from 66 s to 8.8 min (spin-polarised) on 16 vCPUs (AMD EPYC), summing to 18 min.", "Together these used 36 vCPU-hours."]}}